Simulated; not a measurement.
{"formula": "MgZn3Se4", "space_group": "P-43m", "property": "core-level binding energy in X-ray photoemission", "of": {"line": "Zn 2p3/2"}, "method": {"name": "HSE06 without the valence electrons' spin–orbit coupling, with a core electron taken out of one atom in a supercell of 32 atoms, and the valence electrons relaxed (ΔSCF)", "program": "dft", "known_error": "In our tests without moments, this calculation in HSE06 put 15 measured lines of elements past Ti too low by 0.4 to 2.8 eV, so only differences between one element's crystals should be set against measurements."}, "notes": ["The hole leaves the supercell charged. The DFT code adds 0.40 eV for its periodic images, with the electrons' permittivity of 5.8 that it gives in r²SCAN.", "Counted from the valence band's top, an energy tells as much of that top as of the atom's charge, and a spectrum that is counted from the Fermi level would lie higher.", "The energies are the calculation's own, with no measured line to set their scale. In the supercell, the DFT code's search for a lower state of the electrons was off. Satellites, vibrations and surfaces are left out.", "The remaining notes are on the crystal's structure and ground state.", "The gap in r²SCAN is typically 20 to 30% too narrow, by our tests."], "values": {"binding_energy_from_the_valence_band_top_eV": 1018.09, "counted_from": "the valence band's top"}, "structure": {"cell": {"a": 5.738}, "sites": [["Mg", "1a", 0, 0, 0], ["Zn", "3c", 0, 0.5, 0.5], ["Se", "4e", 0.2562, 0.2562, 0.2562]], "relaxed_in": "r²SCAN", "starting_structure": "an ordered model of a disordered alloy, made by putting other elements into a structure from the Materials Project or the Crystallography Open Database and relaxing it with the learned potential PET-OMat"}, "ground_state": {"method": "r²SCAN", "program": "dft", "energy_above_hull_meV_per_atom": 14, "magnetic_order": "none"}, "notes_on_the_results": {"notes": ["The same calculation in plain r²SCAN gives 1023.72 eV. Part of that difference is the core's own, and alike in all of the element's crystals."]}, "run_times": {"this_property": ["HSE06 single point (8 atoms, 32 k-points): 9 s on 16 vCPUs (AMD EPYC).", "r²SCAN DFPT permittivity and Born charges with their ground state (8 atoms, 5×5×5 k-mesh, 5×5×5 k-mesh for the density and further k-points of its own for the field's response): 28 s on 4 vCPUs (AMD EPYC).", "pydefect, image-charge correction: 2 s on 4 vCPUs (AMD EPYC).", "HSE06 ΔSCF core-level binding energy from a ground state and a spin-polarised core-hole run (32 atoms, 2×2×2 k-mesh): 11 min on 16 vCPUs (AMD EPYC).", "r²SCAN single point (8 atoms, 32 k-points): 4 s on 4 vCPUs (AMD EPYC).", "r²SCAN ΔSCF core-level binding energy from a ground state and a spin-polarised core-hole run (32 atoms, 2×2×2 k-mesh): 29 s on 16 vCPUs (AMD EPYC).", "Together these used 3.3 vCPU-hours."]}}